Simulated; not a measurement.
{"formula": "B", "space_group": "P4_2/nnm", "property": "plasma frequency and Fermi velocity", "method": {"name": "r²SCAN", "program": "The DFT code and BoltzTraP2 26.3.1", "known_error": "In our tests on 28 metals, its plasma frequencies missed the measured ones by 13% in the median and were mostly too high, most of all in the magnets Fe and FeSn, at 1.7 and 2.6 times the measured."}, "notes": ["BoltzTraP2 interpolated the bands from 936 irreducible k-points. The sums over the Fermi surface are at 300 K, without spin–orbit coupling. The plasma frequency is Drude's, unscreened. All electrons are taken to have one mean free path λ, which isn't calculated. Correlations that make electrons heavier are left out.", "The remaining notes are on the crystal's structure and ground state.", "A real form can lie above another if it is made at high pressure or temperature. DFT can also misrank two forms, as r²SCAN puts rutile above anatase, and hcp Co above bcc."], "caution": "The crystal's structure or ground state is in some doubt; see the notes after the results.", "structure": {"origin_choice": 2, "cell": {"a": 8.84, "c": 4.928}, "sites": [["B", "2a", 0.25, 0.75, 0.25], ["B", "8m", 0.0042, 0.9958, 0.1748], ["B", "8m", 0.1212, 0.8788, 0.3576], ["B", "16n", 0.0218, 0.6673, 0.8381], ["B", "16n", 0.0798, 0.1639, 0.6552]], "relaxed_in": "r²SCAN", "starting_structure": "a calculated one from the Alexandria database"}, "values": {"plasma_frequency_eV": 2.94, "rms_fermi_velocity_1e5_m_per_s": 3.11, "resistivity_times_mean_free_path_1e-16_ohm_m2": 19.9, "lowest_plasma_frequency_eV": 2.36, "highest_plasma_frequency_eV": 3.84, "resistivity_times_mean_free_path_along_best_axis_1e-16_ohm_m2": 13.7, "resistivity_times_mean_free_path_along_worst_axis_1e-16_ohm_m2": 25.8}, "ground_state": {"method": "r²SCAN", "program": "dft", "energy_above_hull_meV_per_atom": 97, "magnetic_order": "none"}, "notes_on_the_results": {"notes": ["The plasma frequency is 2.36 eV in the ab plane and 3.84 along c, with a root mean square of 2.94. On their own k-mesh, these sums have 0.26 states per eV and atom at the Fermi level.", "The resistivity times λ is 25.8 × 10⁻¹⁶ Ω m² in the ab plane and 13.7 along c, with a harmonic mean of 19.9.", "The remaining notes are on the crystal's structure and ground state.", "Another structure of this formula, a measured one (COD 9017847) in space group R-3m, lies 97 meV per atom below the crystal.", "The ground state's Fermi level lies about 1.0 eV below a gap of about 0.6 eV, with 6 holes between them for every 50 atoms."]}, "run_times": {"this_property": ["r²SCAN single point with band energies, 9 runs (50 atoms, 128 k-points): from 12 s (bands at 33 k-points) to 86 s (bands at 936 k-points) on 16 vCPUs (AMD EPYC), summing to 6.2 min.", "BoltzTraP2, band interpolation and Boltzmann transport, 5 runs (50 atoms, 11 bands): from 3 s (165 irreducible k-points) to 10 s (936 irreducible k-points) on 4 vCPUs (AMD EPYC), summing to 26 s.", "Together these used 1.7 vCPU-hours."]}}